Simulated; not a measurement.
{"material": "amorphous SiO₂/largely crystalline HfO₂ with an oxide layer of 75% Nb and 25% Al", "family": "dipole layers between amorphous silica and largely crystalline hafnia", "design": {"dopant": "Nb", "codopant": "Al", "share": 25}, "added_cations_1e14_per_cm2": {"Al": 1.81, "Nb": 5.44}, "method": "Learned potentials made this structure. NEP89 quenched the two films, and PET-MAD relaxed them, and then, with every mass set to 25 u, melted the middle of the stack at 5000 K, held it at 3200 K for 4.5 ps, cooled it to 1400 K in 9 ps and then to 100 K, and relaxed it. r²SCAN at 500 eV (PAW, Γ point, dipole correction) then relaxed it for up to 12 steps, towards 0.12 eV/Å. Atoms tagged 0 stayed where the potentials put them, and those tagged 2 moved as one body. The undoped stacks' and crystalline oxides' values were calculated beforehand in the DFT code, with the same PAW files. A threshold shift is the vacuum step of a blank, which is the same stack with a layer of HfO₂, less this stack's.", "check_against_measurements": "This method missed its check: for six elements, differences between mean shifts were 0.32 V off, where 0.25 was allowed and predicting no change gives 0.44. That supports a large change's direction, and not its size. The other quantities are unchecked. Measured with Al alone, in other stacks: +40 mV for each 10¹⁴/cm² (Suarez-Segovia et al., IEEE Electron Device Letters), and +0.12 V for 0.56 nm of its oxide (Zheng et al., IEEE Transactions on Electron Devices, 2022). No measured shift was compared for Nb.", "limits": "There is no silicon channel, gate metal or fixed charge, and the layer was put at the interface by hand. The potentials have no explicit long-range electrostatics. PET-MAD's energies favour large dipoles more than r²SCAN's do, so it probably exaggerates differences between layers. The slab's free faces can set its gap. The melt's height is fixed by an assumed volume for each oxide, which the added thickness mostly repeats.", "note": "This is one small glass. Its step scatters from glass to glass by 0.6 to 1.2 V, depending on the layer, so only the mean of many is a prediction. A state's shares are as the DFT code divides it among the atoms, and another division would give other shares.", "zero_of_the_shifts": "The blank only adds HfO₂ to HfO₂, which should shift nothing, yet its vacuum step lies 0.26 ± 0.05 V from that of the stack with no layer, for an unknown cause. So the zero of these shifts is unsure by about that much, and those from the blank were mostly more negative than the measured ones. This layer's mean shift is negative from the blank and positive from the stack with no layer, so the calculation doesn't show which way it moves a threshold.", "threshold_shift_of_all_cells_V": {"mean": -0.023, "standard_error": 0.067, "cells": 127, "mean_from_the_stack_with_no_layer": 0.238}, "r2SCAN": {"vacuum_step_hafnia_less_silica_eV": -2.184, "slab_gap_eV": 3.24, "highest_filled_state_shares": {"O": 0.95, "Si": 0.03, "Hf": 0.0, "Nb": 0.0, "Al": 0.01}, "lowest_empty_state_shares": {"O": 0.33, "Si": 0.0, "Hf": 0.06, "Nb": 0.61, "Al": 0.0}, "threshold_shift_V": 0.819, "largest_force_left_eV_per_angstrom": 0.116, "dopants": {"Al": {"effective_coordination_number": 3.93, "oxygen_bond_angstrom": 1.771, "share_of_its_oxygens_on_Si": 0.43, "share_of_its_oxygens_on_Hf": 0.14}, "Nb": {"effective_coordination_number": 4.56, "oxygen_bond_angstrom": 1.922, "share_of_its_oxygens_on_Si": 0.14, "share_of_its_oxygens_on_Hf": 0.71}}, "Si_O_Si_bridges": 43, "oxygens_on_one_Si": 10, "O_O_bonds": 0}, "structure_from_the_learned_potentials": {"cell_angstrom": [10.5, 10.5, 30.0], "elements": "O O O O O Si Si O Si Si Si Si O O O O O O Si O O O Si O Si Si O Si Si O O O O O O Si O O O O Si O O O O Si Si Si O O O Si Si Si O O O O O O O Si O O O Si O O Si Si O O Hf O O O Hf Hf O O O O Hf O O Hf O O Hf O Hf O O O Hf O O O O O Hf Hf O O O O O O O Hf O O O O O O O Hf Hf Hf Hf O O O O O Hf O O Hf Hf O O Hf Hf O O Hf Hf O Hf Hf O O O O Nb O O O O Nb Al O Al O Nb O Nb O O O O O O Nb O Nb O O", "tags": "00011101110100101100001110110011101000110001010010101100001001111000111112211211212111211122221112222112222221121112112221112222221211211211122111111111111111111111111111", "positions_angstrom": [[0.65, 7.372, 8.923], [7.923, 1.244, 9.152], [8.606, 9.774, 6.139], [2.404, 3.113, 13.416], [2.803, 9.84, 11.154], [8.18, 6.475, 10.17], [7.054, 9.508, 6.581], [7.059, 6.052, 11.236], [8.27, 2.797, 9.513], [1.626, 10.088, 17.46], [3.577, 5.791, 7.514], [3.266, 9.589, 12.698], [9.646, 9.429, 8.446], [1.666, 3.479, 5.587], [8.91, 7.888, 10.43], [0.365, 2.667, 7.685], [0.696, 4.529, 12.053], [3.424, 6.198, 11.489], [6.63, 6.561, 7.317], [2.725, 1.775, 7.208], [2.504, 6.864, 6.914], [7.392, 6.573, 8.761], [2.715, 2.48, 11.892], [1.482, 1.491, 11.539], [6.325, 4.58, 11.254], [6.426, 0.661, 8.889], [5.713, 0.509, 10.325], [9.73, 4.212, 11.39], [10.016, 9.482, 6.878], [9.395, 3.806, 5.814], [9.655, 2.908, 10.376], [9.377, 5.395, 10.314], [4.875, 9.811, 12.576], [0.58, 0.2, 6.695], [6.582, 1.16, 12.876], [1.262, 1.297, 7.698], [8.175, 3.65, 8.127], [7.003, 2.709, 5.888], [7.133, 3.384, 10.5], [5.07, 4.696, 10.234], [0.353, 3.848, 6.538], [1.536, 0.612, 9.127], [5.041, 6.431, 7.605], [4.171, 1.797, 12.005], [3.737, 4.37, 6.768], [3.492, 6.647, 13.044], [5.783, 1.675, 6.197], [3.136, 2.977, 6.203], [6.07, 4.301, 12.807], [4.432, 2.27, 5.47], [2.617, 0.134, 13.743], [7.929, 3.869, 6.54], [3.515, 5.027, 10.379], [1.491, 0.126, 10.649], [6.676, 9.743, 8.154], [6.801, 7.912, 6.412], [5.627, 1.62, 7.831], [6.175, 0.134, 5.755], [0.094, 7.042, 16.242], [0.434, 5.36, 7.155], [0.163, 8.031, 6.462], [10.18, 8.51, 9.657], [0.323, 9.513, 10.757], [3.724, 7.306, 16.315], [2.848, 8.119, 13.16], [0.928, 6.899, 7.368], [2.892, 5.455, 8.945], [7.207, 5.324, 6.43], [5.369, 0.698, 11.889], [1.388, 4.496, 13.513], [2.785, 3.65, 10.805], [2.442, 5.678, 13.817], [8.488, 10.248, 20.37], [1.389, 0.102, 22.517], [10.133, 8.207, 24.528], [6.589, 1.195, 20.856], [8.968, 0.345, 17.055], [3.136, 1.519, 23.001], [0.316, 10.234, 16.569], [10.113, 1.308, 20.78], [6.638, 0.149, 24.472], [2.136, 4.879, 16.672], [10.134, 6.767, 23.004], [6.725, 7.366, 17.067], [1.153, 3.401, 18.901], [1.435, 5.126, 20.435], [4.885, 7.882, 22.714], [3.081, 6.334, 20.923], [1.72, 10.101, 20.539], [3.102, 1.201, 20.844], [4.886, 9.355, 24.102], [8.396, 5.353, 22.518], [3.135, 0.15, 24.474], [8.382, 7.879, 22.716], [3.152, 2.431, 19.024], [10.057, 4.056, 20.689], [4.926, 6.71, 13.789], [6.632, 8.208, 24.53], [4.885, 2.633, 22.71], [6.637, 5.398, 24.473], [4.886, 4.105, 24.101], [10.132, 7.676, 19.084], [5.275, 9.176, 18.42], [10.138, 5.398, 24.477], [3.136, 5.4, 24.475], [3.136, 8.209, 24.528], [8.397, 0.102, 22.518], [1.388, 5.352, 22.518], [10.138, 0.147, 24.475], [1.902, 6.781, 16.966], [3.052, 3.895, 20.481], [8.386, 2.63, 22.715], [10.112, 6.566, 20.849], [10.319, 9.187, 20.47], [8.305, 1.198, 18.987], [1.385, 7.88, 22.717], [5.024, 6.443, 18.883], [2.779, 1.5, 15.141], [3.134, 6.77, 23.003], [6.633, 6.769, 23.004], [1.386, 9.355, 24.103], [8.838, 9.272, 18.417], [6.608, 6.492, 20.845], [5.383, 5.01, 16.044], [4.89, 0.106, 22.517], [10.138, 2.958, 24.525], [8.386, 9.354, 24.103], [6.634, 2.959, 24.527], [1.388, 2.63, 22.714], [1.388, 4.104, 24.102], [8.259, 5.212, 20.449], [3.138, 2.958, 24.527], [8.249, 3.661, 19.001], [4.759, 5.133, 20.409], [6.635, 1.52, 23.002], [1.125, 6.262, 18.8], [4.815, 1.108, 18.863], [8.389, 4.104, 24.102], [4.979, 10.223, 20.367], [6.542, 3.962, 20.717], [6.506, 2.52, 19.291], [10.137, 1.517, 23.001], [4.887, 5.355, 22.516], [1.501, 8.633, 18.21], [8.066, 5.786, 14.838], [8.338, 6.673, 18.991], [5.397, 6.684, 15.687], [6.8, 9.115, 20.346], [10.074, 2.022, 17.538], [9.832, 4.548, 16.984], [6.75, 0.917, 16.974], [0.843, 3.498, 16.645], [9.608, 5.688, 15.626], [7.403, 3.047, 14.898], [7.536, 4.483, 13.796], [2.739, 2.418, 17.041], [5.116, 10.353, 16.846], [3.003, 10.318, 16.576], [9.862, 2.633, 19.376], [8.36, 0.388, 15.142], [1.741, 0.603, 18.761], [4.858, 1.344, 15.319], [5.675, 9.246, 15.629], [0.931, 2.208, 15.292], [0.316, 4.601, 14.713], [6.821, 1.378, 14.759], [8.762, 4.093, 12.634], [6.465, 7.567, 18.871], [3.35, 9.103, 20.533], [4.871, 3.618, 18.856]]}, "structure_after_r2SCAN": {"cell_angstrom": [10.5, 10.5, 30.0], "elements": "O O O O O Si Si O Si Si Si Si O O O O O O Si O O O Si O Si Si O Si Si O O O O O O Si O O O O Si O O O O Si Si Si O O O Si Si Si O O O O O O O Si O O O Si O O Si Si O O Hf O O O Hf Hf O O O O Hf O O Hf O O Hf O Hf O O O Hf O O O O O Hf Hf O O O O O O O Hf O O O O O O O Hf Hf Hf Hf O O O O O Hf O O Hf Hf O O Hf Hf O O Hf Hf O Hf Hf O O O O Nb O O O O Nb Al O Al O Nb O Nb O O O O O O Nb O Nb O O", "tags": "00011101110100101100001110110011101000110001010010101100001001111000111112211211212111211122221112222112222221121112112221112222221211211211122111111111111111111111111111", "positions_angstrom": [[0.65, 7.372, 8.923], [7.923, 1.244, 9.152], [8.606, 9.774, 6.139], [2.343, 3.032, 13.404], [2.748, 9.732, 11.04], [8.126, 6.441, 10.191], [7.054, 9.508, 6.581], [6.988, 5.996, 11.241], [8.257, 2.79, 9.492], [1.493, 9.566, 17.26], [3.577, 5.791, 7.514], [3.178, 9.415, 12.574], [9.646, 9.429, 8.446], [1.666, 3.479, 5.587], [8.879, 7.845, 10.43], [0.365, 2.667, 7.685], [0.633, 4.434, 12.072], [3.169, 5.944, 11.538], [6.63, 6.561, 7.317], [2.725, 1.775, 7.208], [2.504, 6.864, 6.914], [7.392, 6.573, 8.761], [2.638, 2.382, 11.873], [1.406, 1.382, 11.575], [6.271, 4.516, 11.241], [6.426, 0.661, 8.889], [5.652, 0.474, 10.29], [9.668, 4.134, 11.404], [10.016, 9.482, 6.878], [9.395, 3.806, 5.814], [9.637, 2.872, 10.357], [9.316, 5.357, 10.383], [4.783, 9.659, 12.487], [0.58, 0.2, 6.695], [6.503, 0.978, 12.829], [1.262, 1.297, 7.698], [8.175, 3.65, 8.127], [7.003, 2.709, 5.888], [7.1, 3.366, 10.456], [4.991, 4.636, 10.266], [0.353, 3.848, 6.538], [1.536, 0.612, 9.127], [5.041, 6.431, 7.605], [4.08, 1.67, 12.035], [3.737, 4.37, 6.768], [3.295, 6.47, 13.044], [5.783, 1.675, 6.197], [3.136, 2.977, 6.203], [6.005, 4.113, 12.765], [4.432, 2.27, 5.47], [2.486, -0.084, 13.625], [7.929, 3.869, 6.54], [3.422, 4.888, 10.354], [1.432, 0.068, 10.619], [6.676, 9.743, 8.154], [6.801, 7.912, 6.412], [5.627, 1.62, 7.831], [6.175, 0.134, 5.755], [-0.235, 6.562, 16.554], [0.434, 5.36, 7.155], [0.163, 8.031, 6.462], [10.138, 8.478, 9.647], [0.256, 9.483, 10.76], [3.611, 6.817, 16.255], [2.732, 7.967, 13.059], [0.928, 6.899, 7.368], [2.892, 5.455, 8.945], [7.207, 5.324, 6.43], [5.274, 0.573, 11.844], [1.263, 4.349, 13.55], [2.712, 3.476, 10.709], [2.207, 5.617, 13.938], [8.323, 9.509, 20.195], [1.18, -0.639, 22.341], [9.925, 7.466, 24.351], [6.367, 0.502, 20.662], [8.821, -0.26, 16.913], [2.928, 0.778, 22.825], [0.162, 9.685, 16.391], [9.954, 0.562, 20.627], [6.429, -0.592, 24.296], [1.957, 4.357, 16.617], [9.926, 6.026, 22.828], [6.552, 6.813, 16.952], [0.934, 2.821, 18.776], [1.223, 4.486, 20.264], [4.676, 7.141, 22.538], [2.899, 5.639, 20.768], [1.491, 9.401, 20.323], [2.9, 0.492, 20.687], [4.677, 8.614, 23.926], [8.188, 4.612, 22.342], [2.927, -0.592, 24.298], [8.174, 7.138, 22.54], [2.935, 1.797, 18.919], [9.845, 3.317, 20.584], [4.762, 6.459, 13.692], [6.423, 7.467, 24.354], [4.677, 1.892, 22.534], [6.428, 4.657, 24.297], [4.677, 3.364, 23.925], [9.908, 6.967, 18.747], [5.105, 8.586, 18.264], [9.93, 4.657, 24.301], [2.927, 4.659, 24.299], [2.928, 7.468, 24.352], [8.188, -0.639, 22.342], [1.179, 4.611, 22.342], [9.929, -0.594, 24.299], [1.803, 6.267, 16.864], [2.846, 3.217, 20.361], [8.178, 1.889, 22.539], [9.903, 5.813, 20.621], [10.124, 8.453, 20.221], [8.18, 0.507, 18.866], [1.176, 7.139, 22.541], [4.812, 5.81, 18.731], [2.7, 1.222, 15.035], [2.926, 6.028, 22.827], [6.425, 6.028, 22.828], [1.178, 8.614, 23.927], [8.618, 8.61, 18.207], [6.408, 5.79, 20.679], [5.137, 4.505, 15.745], [4.682, -0.635, 22.341], [9.929, 2.217, 24.349], [8.178, 8.612, 23.927], [6.426, 2.218, 24.35], [1.18, 1.889, 22.537], [1.18, 3.363, 23.926], [8.069, 4.507, 20.272], [2.93, 2.217, 24.351], [8.071, 2.958, 18.843], [4.567, 4.441, 20.231], [6.426, 0.779, 22.826], [1.1, 5.75, 18.708], [4.562, 0.461, 18.711], [8.181, 3.363, 23.926], [4.746, 9.558, 20.204], [6.348, 3.27, 20.527], [6.31, 1.816, 19.088], [9.929, 0.776, 22.825], [4.678, 4.614, 22.34], [1.435, 8.115, 18.012], [7.843, 5.419, 14.896], [8.108, 5.989, 18.82], [5.272, 6.2, 15.552], [6.595, 8.419, 20.203], [9.883, 1.452, 17.373], [9.595, 4.006, 16.944], [6.541, 0.505, 16.959], [0.627, 2.998, 16.559], [9.363, 5.252, 15.703], [7.331, 2.686, 14.88], [7.427, 4.13, 13.788], [2.521, 1.912, 16.946], [4.951, 9.839, 16.755], [2.866, 9.876, 16.397], [9.678, 1.942, 19.261], [8.141, -0.078, 15.059], [1.521, 0.041, 18.601], [4.752, 0.949, 15.226], [5.572, 8.787, 15.525], [0.783, 1.842, 15.112], [0.152, 4.337, 14.724], [6.681, 1.036, 14.712], [8.708, 3.931, 12.644], [6.264, 6.92, 18.76], [3.133, 8.422, 20.352], [4.669, 2.954, 18.696]]}, "run_times": ["melt and quench of 2 cells with the learned potential PET-MAD, 64 runs (170 atoms): 2,141 to 6,332 s each on 4 vCPUs (AMD EPYC, Intel Xeon).", "r²SCAN relaxation, 128 runs (170 atoms): 119 to 1,205 s each on 16 vCPUs (AMD EPYC, Intel Xeon).", "HSE06 single point, 4 runs (170 atoms): 407 to 812 s each on 16 vCPUs (AMD EPYC)."]}